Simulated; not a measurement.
{"formula": "C15H7N3S2", "space_group": "P2_1/m", "property": "effective masses", "method": {"name": "r²SCAN+rVV10 without spin–orbit coupling or phonons, as the bare bands' conductivity masses, averaged over each edge's carriers at 300 K", "program": "The DFT code and BoltzTraP2 26.3.1"}, "notes": ["A carrier's mass is the harmonic mean over directions.", "The distance to the next band is the least at one k-point, among the states within 0.1 eV of the edge.", "Values are capped at 50 mₑ. A heavier mass is only rough, and the interpolation's noise can make it far too light.", "Coordinates of k are in the reciprocal axes of the conventional cell."], "caution": "The crystal's structure or ground state is in some doubt; see the notes after the results.", "structure": {"cell": {"a": 10.231, "b": 6.633, "c": 10.536, "beta": 113.03}, "sites": [["C", "2e", 0.0126, 0.25, 0.3985], ["C", "2e", 0.0141, 0.25, 0.8583], ["C", "2e", 0.0657, 0.25, 0.6395], ["C", "2e", 0.1198, 0.25, 0.534], ["C", "2e", 0.2397, 0.25, 0.3053], ["C", "2e", 0.2644, 0.25, 0.554], ["C", "2e", 0.3164, 0.25, 0.4497], ["C", "2e", 0.3783, 0.25, 0.695], ["C", "2e", 0.465, 0.25, 0.4878], ["C", "2e", 0.6167, 0.25, 0.9422], ["C", "2e", 0.8858, 0.25, 0.754], ["C", "4f", 0.4435, 0.5687, 0.1197], ["C", "4f", 0.4375, 0.0677, 0.7572], ["H", "2e", 0.0363, 0.25, 0.9676], ["H", "2e", 0.7098, 0.25, 0.0384], ["H", "2e", 0.7843, 0.25, 0.7633], ["H", "4f", 0.3969, 0.0728, 0.0722], ["H", "4f", 0.3915, 0.5728, 0.707], ["N", "2e", 0.1895, 0.25, 0.1858], ["N", "2e", 0.5865, 0.25, 0.5165], ["N", "2e", 0.9185, 0.25, 0.2917], ["S", "2e", 0.1593, 0.25, 0.8142], ["S", "2e", 0.8846, 0.25, 0.5908]], "relaxed_in": "r²SCAN+rVV10", "starting_structure": "a measured one from the Crystallography Open Database"}, "values": {"electron_mass_mₑ": 4.6, "electron_masses_by_direction_mₑ": {"along a": 2.0, "along b": 9.5, "normal to the ab plane": 19}, "electron_density_of_states_mass_mₑ": 11, "effective_density_of_conduction_states_at_300_K_per_cm3": 8.8e+20, "conduction_bottom_at": "near k = (0.27, 0.03, 0.07)", "distance_to_the_next_conduction_band_eV": 0.0, "hole_mass_mₑ": 5.0, "hole_masses_by_direction_mₑ": {"along b": 3.0, "along a": 3.9, "normal to the ab plane": "over 50"}, "hole_density_of_states_mass_mₑ": 5.4, "effective_density_of_valence_states_at_300_K_per_cm3": 3.2e+20, "valence_top_at": "zone-boundary point k = (0.5, 0, 0)", "distance_to_the_next_valence_band_eV": 0.15}, "ground_state": {"method": "r²SCAN+rVV10", "program": "dft", "energy_above_hull_meV_per_atom": 361, "magnetic_order": "none"}, "notes_on_the_results": {"notes": ["Holes, whose edge lies at the zone-boundary point k = (0.5, 0, 0): 3.00 mₑ along b, 3.93 along a and 84 normal to the ab plane, with a harmonic mean of 5.00. Their density-of-states mass, with all bands and valleys, is 5.45 mₑ. At the edge's own wavevector, the next band lies 0.43 eV lower. Among the states within 0.1 eV of the edge, that vertical distance falls to about 0.15 eV.", "The remaining notes are on the crystal's structure and ground state.", "Its volume ends 6% smaller than in the measured structure from which it began. The calculation leaves out thermal and zero-point expansion.", "In our tests on crystals of molecules, so narrow a gap in r²SCAN+rVV10 was typically 25 to 40% narrower than HSE06's, which may itself be too narrow."], "on_the_method": {"known_error": "We have no test on crystals of molecules or on bands as narrow as its electrons' and holes', whose masses depend strongly on the functional, and whose real carriers often hop as small polarons."}}, "run_times": {"this_property": ["r²SCAN+rVV10 single point with band energies, 7 runs (54 atoms, 18 k-points): from 7 s (bands at 1 k-point) to 92 s (bands at 320 k-points) on 16 vCPUs, summing to 4.3 min.", "BoltzTraP2, band interpolation and Boltzmann transport (54 atoms, 4 bands, 650 irreducible k-points): 9 s on 4 vCPUs (AMD EPYC).", "Together these used 70 vCPU-minutes."]}}